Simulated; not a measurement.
{"formula": "Li7Pb2", "space_group": "P-3m1", "property": "optical response and colour of a metal", "method": {"name": "r²SCAN", "program": "dft", "known_error": "In our tests on 21 metals, its reflectance near 633 nm missed the measured one by 4 percentage points in the median, but by 19 to 28 in copper, TiN and AuAl₂, and in an earlier test by 38 in VN."}, "notes": ["The spectrum is that of independent particles, without local fields or spin–orbit coupling. The free electrons' damping isn't calculated, but taken as 0.1 eV. The transitions between bands are smeared by 0.1 eV, and their lifetimes, which would smooth peaks and dips, are left out.", "A reflectance is a flat surface's at normal incidence, and the colour is that of its mirror reflection in daylight. They and ε are means over polarisations. The film is free-standing and has that mean ε, and the sunlight is AM1.5G. The sphere is far smaller than the wavelength, and a value for a range is a mean over photon energy. The dip is the lowest clear local minimum from 390 to 750 nm, and its place is only rough.", "The lowest plasmon is taken as the first energy at which ε₁ rises through zero with an ε₂ under 2, or under 5 if that zero is sharp. The strongest peak of energy loss can lie far higher."], "caution": "The crystal's structure or ground state is in some doubt; see the notes after the results.", "structure": {"cell": {"a": 4.727, "c": 8.584}, "sites": [["Li", "1a", 0, 0, 0], ["Li", "2c", 0, 0, 0.3203], ["Li", "2d", "1/3", "2/3", 0.1032], ["Li", "2d", "1/3", "2/3", 0.4235], ["Pb", "2d", "1/3", "2/3", 0.7627]], "relaxed_in": "r²SCAN", "starting_structure": "a measured one from the Crystallography Open Database"}, "values": {"unscreened_plasma_energy_of_free_electrons_eV": 3.76, "least_unscreened_plasma_energy_over_polarisations_eV": 2.7, "polarisation_of_plasmon_and_onset": "across c", "lowest_plasmon_eV": 1.17, "interband_onset_eV": null, "width_of_clear_window_above_plasmon_eV": 0.0, "reflectance_percent": {"450 nm": 40, "550 nm": 35, "633 nm": 56, "650 nm": 58}, "permittivity_at_633_nm": {"ε1": -5.9, "ε2": 13}, "dip_in_reflectance": {"wavelength_nm": 520, "reflectance_percent": 33}, "interband_ε2": {"0.5 eV": 19, "0.75 eV": 12, "1 eV": 3.4, "1.25 eV": 2.5, "1.5 eV": 32, "2 eV": 11, "3 eV": 15, "5 eV": 4.6}, "plasmonic_quality_−ε1/ε2_at_633_nm": 0.47, "colour_CIELAB": {"L*": 69, "a*": 16, "b*": 0, "C*": 16}, "sunlight_absorbed_by_an_opaque_piece_percent": 50, "daylight_through_a_10_nm_film_percent": 46, "width_of_hyperbolic_range_eV": 0.19, "absorption_of_a_small_sphere_in_water_um2_per_um3": {"400 to 700 nm": 18, "700 to 1350 nm": 7.0}, "mean_interband_ε2_from_800_to_2500_nm": 11}, "ground_state": {"method": "r²SCAN", "program": "dft", "energy_above_hull_meV_per_atom": 0, "magnetic_order": "none"}, "notes_on_the_results": {"notes": ["The free electrons' plasma energy is 3.76 eV (4.2 across c and 2.7 along c). The plasmon is given for light polarised across c, where the crystal conducts best. With the transitions between bands, the lowest plasmon lies at 1.17 eV, where that polarisation's ε₁ rises through zero and ε₂, with the free electrons' part, is 3.3. With such a loss a zero counts only if its width is under a fifth of its energy, and this one's width is 0.10 eV, which depends on the assumed damping. By axis, the lowest plasmons are: 1.17 eV across c and none under 8 eV (a zero at 0.77 eV is too damped) along c.", "Up to 8 eV, the mean ε₂ of the transitions between bands has local peaks of 32 at 1.6 eV and 16 at 3.2 eV. For light polarised across c, the ε₂ of the transitions between bands is already over 1 at 0.3 eV, the lowest energy that is looked at, so no onset is given. It is over 1 at the plasmon, so no clear window, in which it would stay under 1, opens there.", "At 633 nm, by axis, ε is −3.7 + 9.1i across c and −10 + 20i along c. Depending on the polarisation, it reflects 51% across c and 65% along c, a contrast of 14 points.", "Between 0.5 and 5 eV, a small sphere of it in water absorbs with its most prominent peak at 1.12 eV, where its cross-section for each volume is 22 μm² per μm³ and ε is −3.0 + 3.6i for the polarisation that absorbs most. By 5 eV that cross-section has risen further, to 115. The sphere's plasmon needs ε₁ near −3.5 and a small ε₂.", "From 0.91 eV to 1.10 eV the crystal is hyperbolic: ε₁ is negative for one polarisation and positive for another, and in both larger in size than ε₂. The loss matters least at 0.97 eV, where ε is −13 + 6.2i across c and 8.3 + 4.0i along c. Its lower end is set by the positive ε₁, and just beyond it ε is 5.2 + 5.3i along c. Its upper end is set by the negative ε₁, and just beyond it ε is −3.6 + 3.7i across c.", "The remaining notes are on the crystal's structure and ground state.", "Learned potentials relaxed some other structures of this formula and put them higher, and DFT didn't calculate them, so one may still be lower."]}, "run_times": {"this_property": ["r²SCAN single point with independent-particle optics (9 atoms, 405 k-points, 49 empty bands): 10 min on 4 vCPUs (AMD EPYC)."]}}